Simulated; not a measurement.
{"formula": "BaHf2CuP4", "space_group": "Cmcm", "property": "Bader charges", "method": {"name": "r²SCAN, with Bader's analysis of the density", "program": "our DFT code", "known_error": "In our tests on over 100 crystals, our DFT code's and VASP's mean charges of an element differed by 0.01 e in the median, and by about 0.3 e at most, in perchlorates, where our DFT code's match a calculation with all the electrons."}, "notes": ["Sites are numbered by element in the order of the structure's list, and are given only where an element's atoms differ by 0.05 e or more.", "A Bader charge is not an oxidation state: in a salt it's usually smaller, and in an alloy it also counts how the atoms share the space.", "Our own script averages the atoms' charges, and gives any maximum of the density on a bond between two like atoms of a non-metal or metalloid to those atoms.", "Electrons between the atoms, as in an electride, count as an atom's unless the density has a maximum there.", "The values leave out spin–orbit coupling."], "values": {"mean_charges_e": {"Ba": 1.34, "Hf": 1.94, "Cu": 0.22, "P": -1.36}, "charges_of_unlike_sites_e": {"P1": -1.57, "P2": -1.21, "P3": -1.33}, "mean_basin_volumes_Å3": {"Ba": 24.7, "Hf": 13.6, "Cu": 12.5, "P": 25.6}}, "structure": {"cell": {"a": 3.836, "b": 13.237, "c": 13.137}, "sites": [["Ba", "4c", 0, 0.1115, 0.25], ["Hf", "8f", 0, 0.3702, 0.0596], ["Cu", "4c", 0, 0.8378, 0.25], ["P", "4a", 0, 0, 0], ["P", "4c", 0, 0.4284, 0.25], ["P", "8f", 0, 0.2577, 0.6055]], "relaxed_in": "r²SCAN", "starting_structure": "a calculated one from the Alexandria database"}, "ground_state": {"method": "r²SCAN", "program": "our DFT code", "energy_above_hull_meV_per_atom": 52, "magnetic_order": "none"}, "run_times": {"this_property": ["Our DFT code, r²SCAN single point with Bader charges (16 atoms, 324 k-points): 23 s on 16 vCPUs (AMD EPYC)."]}}